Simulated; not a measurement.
{"formula": "AgBiIn4Se8", "space_group": "R3m", "property": "relaxed structure and formation energy", "method": {"name": "r²SCAN+rVV10", "program": "dft"}, "notes": ["A learned potential took the relaxation's first steps, and DFT finished it. No distortion of lower symmetry was looked for, except any that an order of spins or orbitals brings, so the crystal may be unstable against one.", "The values with spin–orbit coupling rest on a further run, with no atom moved. All the others leave it out. In our tests on four compounds of Pb, formation energies lay 0.12 eV per atom below measured enthalpies on average without the coupling, and 0.03 below with it.", "The hull is built from a list of measured and predicted phases of these elements, in the same method. Most of those were relaxed by a learned potential and then loosely by DFT, which in a few left the potential's cell as it was.", "In our tests the cohesive energies of 22 transition metals missed by 0.4 eV per atom on average, and a compound carries its elements' errors in proportion.", "Without spin–orbit coupling, which lowers free atoms of Tl, Pb, Bi and Po, the cohesive energy is too high.", "A label such as In1 counts that element's sites, in the structure's order.", "Our list of phases has no other structure of this formula, so none was compared.", "r²SCAN+rVV10 puts Cu's and Ag's filled d levels too high, so such a compound's gap is typically 0.6 to 1.1 eV too narrow, and can close."], "caution": "Some of these results are doubtful; see the notes after them.", "structure": {"cell": {"a": 8.112, "c": 19.965}, "sites": [["Ag", "3a", 0, 0, 0], ["Bi", "3a", 0, 0, 0.3657], ["In", "3a", 0, 0, 0.7483], ["In", "9b", 0.1589, 0.8411, 0.2068], ["Se", "3a", 0, 0, 0.1295], ["Se", "3a", 0, 0, 0.6136], ["Se", "9b", 0.1601, 0.8399, 0.4633], ["Se", "9b", 0.1713, 0.8287, 0.9486]], "relaxed_in": "r²SCAN+rVV10", "before_relaxation": {"source": "a calculated one from the Alexandria database", "space_group": "R3m", "cell": {"a": 8.248, "c": 20.216}, "sites": [["Ag", "3a", 0, 0, 0], ["Bi", "3a", 0, 0, 0.3669], ["In", "3a", 0, 0, 0.7491], ["In", "9b", 0.1582, 0.8418, 0.2078], ["Se", "3a", 0, 0, 0.1305], ["Se", "3a", 0, 0, 0.6135], ["Se", "9b", 0.1592, 0.8408, 0.464], ["Se", "9b", 0.172, 0.828, 0.9497]]}}, "values": {"formation_energy_eV_per_atom": -0.564, "energy_above_hull_meV_per_atom": 22, "cohesive_energy_eV_per_atom": 3.27, "band_gap_eV": 0.0, "states_at_fermi_level_per_eV_per_atom": 0.03, "unenhanced_sommerfeld_coefficient_mJ_per_K2_per_mol_of_atoms": 0.06, "density_g_per_cm3": 6.16, "volume_Å3_per_atom": 27.09, "magnetic_order": "none", "formation_energy_with_spin_orbit_eV_per_atom": -0.542, "band_gap_with_spin_orbit_eV": 0.0, "states_at_fermi_level_with_spin_orbit_per_eV_per_atom": 0.03, "dimensions_of_bonding": 3, "is_polar": true, "nearest_neighbours_Å": {"Ag–Se": 2.59, "In–Se": 2.62, "Bi–Se": 2.83}, "neighbours": {"Ag": "4 Se (1 at 2.59 and 3 at 2.62 Å) [AgSe₄ tetrahedron, angles 106 to 113°]", "Bi": "6 Se (3 at 2.83 and 3 at 2.98 Å) [BiSe₆ octahedron, angles 82 to 95°]", "In1": "4 Se (3 at 2.62 and 1 at 2.69 Å) [InSe₄ tetrahedron]", "In2": "6 Se (3 at 2.71, 2 at 2.81 and 1 at 2.86 Å) [InSe₆ octahedron, angles 83 to 94°]", "Se1": "1 Ag at 2.59 Å and 3 In at 2.71 Å", "Se2": "4 In (1 at 2.69 and 3 at 2.86 Å)", "Se3": "3 In (1 at 2.62 and 2 at 2.81 Å) and 1 Bi at 2.98 Å", "Se4": "1 Ag at 2.62 Å, 2 In at 2.71 Å and 1 Bi at 2.83 Å"}, "shortest_distances_of_other_pairs_Å": {"In–In": 3.87, "Bi–In": 3.88}, "lowest_mixture_of_other_formulas": [{"formula": "AgIn5Se8", "space_group": "F-43m", "share_of_atoms": 0.75, "formation_energy_eV_per_atom": -0.63, "structure_is_by_analogy": true}, {"formula": "Bi2Se3", "space_group": "R-3m", "share_of_atoms": 0.179, "formation_energy_eV_per_atom": -0.439, "structure_is_from": "the Materials Project"}, {"formula": "AgInSe2", "space_group": "I-42d", "share_of_atoms": 0.071, "formation_energy_eV_per_atom": -0.499, "structure_is_from": "the Materials Project"}], "energy_above_that_mixture_meV_per_atom": 22}, "notes_on_the_results": {"notes": ["The states at the Fermi level are averaged over about 0.1 eV. Its bands overlap so little that this average may be what gives it most of them, so they and the Sommerfeld coefficient are only rough.", "Through its 4 Se, Ag shares corners with 3 Bi and 9 In. Through its 6 Se, Bi shares edges with 6 In, and corners with 3 Ag and 3 In. Through its 4 Se, In1 shares corners with 3 Bi and 9 In (In–Se–In 121 to 123°). Through its 6 Se, In2 shares edges with 2 Bi and 4 In, and corners with 3 Ag and 3 In (In–Se–In 121 to 123°).", "The formation energy is relative to fcc Ag, rhombohedral Bi, fcc In and trigonal Se.", "The AgIn₅Se₈ in the mixture lies 6 meV per atom below a measured form, which is in space group P-42m (COD 1509418).", "No lower state came from starting with parallel spins.", "Any gap is under 0.05 eV, as the valence and conduction bands touch or nearly do.", "With spin–orbit coupling any gap is at most 0.03 eV."], "on_the_method": {"known_error": "On compounds with a large volume per atom in our tests, it missed measured formation enthalpies by 0.06 eV per atom and volumes by 1.7% on average. Its competing phases and elements may have used any of our builds. Put on one zero, their energies agreed within 0.13 meV per atom in nine of ten, but about one magnetic run in fifty ended in another state."}}, "run_times": {"relaxation_and_ground_state": ["The learned potential PET-MAD, first guess at the structure, which DFT may not use (14 atoms): 10 s on 4 vCPUs (Intel Xeon).", "r²SCAN+rVV10 single point, 2 runs (14 atoms): 20 s (108 k-points, light settings) and 21 s (3×3×3 k-mesh, spin-polarised) on 4 vCPUs (AMD EPYC).", "r²SCAN+rVV10 single point, 3 runs (14 atoms): from 12 s to 13 s (both of those: 108 k-points, spin-polarised, light settings) on 16 vCPUs (AMD EPYC), summing to 37 s.", "r²SCAN+rVV10 relaxation (14 atoms, 5×5×5 k-mesh, 7 steps): 21 s on 16 vCPUs (AMD EPYC).", "r²SCAN+rVV10 single point with band energies, 5 runs (14 atoms, 5×5×5 k-mesh): from 12 s (bands at 18 k-points) to 38 s (bands at 250 k-points) on 16 vCPUs (AMD EPYC), summing to 1.7 min.", "r²SCAN+rVV10 single point with density of states (14 atoms, 4×4×4 k-mesh, 8×8×8 k-mesh for the density of states): 28 s on 16 vCPUs (AMD EPYC).", "r²SCAN+rVV10+SOC single point with density of states (14 atoms, 4×4×4 k-mesh, 8×8×8 k-mesh for the density of states): 5.0 min on 16 vCPUs (AMD EPYC).", "r²SCAN+rVV10+SOC single point with band energies (14 atoms, 4×4×4 k-mesh, bands at 12 k-points): 35 s on 16 vCPUs (AMD EPYC).", "Together these used 2.4 vCPU-hours."]}}